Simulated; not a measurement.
{"formula": "AuVTe4", "space_group": "P2/m", "property": "Mössbauer parameters", "of": {"nucleus": "197Au"}, "method": {"name": "r²SCAN+rVV10", "program": "dft", "known_error": "Those of linear gold(I) were 11 to 38% too small, and those of square-planar gold(III) up to 1.9 mm/s off, most of all where the measured one is near zero. These runs use the DFT code's usual PAW data, as the ground state did."}, "notes": ["The hyperfine field rests on the calculated magnetic order, leaves out its orbital and dipolar parts, which can be as large, and isn't given as a value. It has hardly been tested at this nucleus, and may be several times off.", "Spin–orbit coupling is left out, which can move the gradients at and beside Au and Te. In our tests it moved some heavy elements' by next to nothing, and Bi's in Bi₂Se₃ by over half.", "The gradients are those of the magnetic state, whose order, uneven filling of the orbitals or slight distortion can give a site a gradient or an asymmetry that the structure's symmetry forbids.", "The line was fitted to shifts from −1.47 to +2.45 mm/s, so one outside that range may be further off.", "The remaining notes are on the crystal's structure and ground state.", "r²SCAN+rVV10 can give a metal moments that are too large, or that the real one lacks, and can choose the wrong order."], "structure": {"cell": {"a": 5.625, "b": 3.959, "c": 7.486, "beta": 89.15}, "sites": [["Au", "1a", 0, 0, 0], ["V", "1f", 0, 0.5, 0.5], ["Te", "2m", 0.3031, 0, 0.6219], ["Te", "2n", 0.2255, 0.5, 0.169]], "relaxed_in": "r²SCAN+rVV10", "starting_structure": "a calculated one, made by putting other elements into a structure from the Materials Project or the Crystallography Open Database and relaxing it with the learned potential PET-OMat"}, "values": {"sites": {"Au": {"isomer_shift_mm_per_s": null, "quadrupole_splitting_mm_per_s": 2.81, "Vzz_1e21_V_per_m2": 26.1, "asymmetry": 0.33, "Vzz_axis": "at 89° to its shortest bond (to Te)", "contact_hyperfine_field_T": null}}}, "ground_state": {"method": "r²SCAN+rVV10", "program": "dft", "energy_above_hull_meV_per_atom": 34, "magnetic_order": "antiferromagnetic"}, "notes_on_the_results": {"notes": ["The parameters are for atoms at rest. Velocities are for the γ ray of 77.3 keV. The splitting has the sign of eQVzz, for the ground level's tabulated quadrupole moment Q of +547 mb (Stone, IAEA, INDC(NDS)-0833, 2021).", "At Au the isomer shift comes out as +2.48 mm/s.", "At Au the calculation gives a contact hyperfine field of zero.", "By Löwdin's projections in the DFT code, Au's d orbitals hold 9.56 electrons, and dxy + dx²−y² − (dxz + dyz)/2 − dz² is −0.24, with z along the axis of Vzz. These counts move charge from anions to cations, so they compare only between sites with like neighbours, and to about 0.03 electron. A positive imbalance makes Vzz more positive, but uneven p orbitals, which aren't counted, often outweigh it.", "The isomer shift is against a source in Pt, from the density at the nucleus by a straight line that is fitted to the measured shifts of 12 sites. It misses those by nearly a fifth of their range, so the shift isn't given as a value."]}, "run_times": {"this_property": ["r²SCAN+rVV10 single point with electric field gradients (12 atoms, 528 k-points, spin-polarised): 2.0 min on 16 vCPUs (Intel Xeon).", "r²SCAN+rVV10 single point with electric field gradients on a coarser k-mesh as a check (12 atoms, 294 k-points, spin-polarised): 2.5 min on 16 vCPUs (Intel Xeon).", "r²SCAN+rVV10 single point (12 atoms, 294 k-points, spin-polarised): 1.8 min on 16 vCPUs (AMD EPYC).", "Together these used 1.7 vCPU-hours."]}}